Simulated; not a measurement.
{"formula": "Mg2PaPuO8", "space_group": "Cmmm", "property": "orbital make-up of the electronic states", "method": {"name": "r²SCAN, with Löwdin's projections of the states", "program": "our DFT code", "known_error": "In our tests on 61 crystals, our DFT code and VASP agreed within 0.05 eV on a centre and 1 point on a share nine times in ten, but another choice of orbitals often changes a share by 10 to 60% of itself, and typically moves a centre by 0.1 eV, or by 0.3 for an early metal's d and 0.7 for a metal's p."}, "notes": ["Our DFT code projects the states on free atoms' orbitals, made orthogonal by Löwdin's method, and our own script averages over energy, so counts and shares are approximate.", "A shell's centre is the mean energy of the middle 80% of its filled states, over all its element's atoms, and its marks are the means around their 10% and 90% points. Its count includes its share of the bonds, so a formally empty shell has one too.", "What a shell has below the lowest energy that is counted, as in the 2s bands of N, O and F, is left out, so its count can be short.", "Energies are from the valence-band top, and states are counted down to −12 eV. A shell may have gaps between its marks, so its centre is a mean and needn't be a level. Weight in a distant band can pull a mark far out, and the centre too.", "In reality the 5f states of Pa and Pu are much changed by spin–orbit coupling and by correlation, which are left out, so their figures are only a rough guide.", "The shares of the highest filled and the lowest empty state are means over any states that are degenerate with them. Those within 0.3 eV can differ, since a flatter band nearby can outweigh that state.", "The rest of the states lies in shells that aren't named, such as most elements' outer s, or in no orbital, as between the atoms. Most metals' empty p shells aren't projected on, so their neighbours' counts and shares take in part of that weight.", "The d shells of Pa and Pu are wide enough to take in part of the neighbours' states, so their weight in the filled states can be too high.", "The remaining notes are on the crystal's structure and ground state.", "Few compounds of Pa have been made, so a missing competing phase is likelier than usual.", "A partly filled 5f shell has several states in r²SCAN, and a calculation can end in one that is up to 0.1 eV per atom above the lowest, with another gap and another ranking of the magnetic orders.", "r²SCAN puts the filled 5f levels of plutonium too high and the empty ones too low, so the real gap may be much wider than r²SCAN's, as it was by 1.5 to 2 eV in our tests of three dioxides.", "With spin–orbit coupling a gap in r²SCAN is usually too narrow, so it needn't be nearer the real one than the gap without.", "r²SCAN can choose the wrong magnetic order, or give one to a crystal that really has none."], "caution": "The crystal's structure or ground state is in some doubt; see the notes after the results.", "structure": {"cell": {"a": 6.589, "b": 6.628, "c": 6.948}, "sites": [["Mg", "4k", 0, 0, 0.2429], ["Pa", "2b", 0.5, 0, 0], ["Pu", "2c", 0.5, 0, 0.5], ["O", "4g", 0.1942, 0, 0], ["O", "4h", 0.2125, 0, 0.5], ["O", "8n", 0, 0.3051, 0.2699]], "relaxed_in": "r²SCAN", "starting_structure": "a calculated one from the Alexandria database"}, "values": {"filled_shells": {"Pa 6d": {"electrons_per_atom": 1.5, "centre_eV": -3.44, "lower_mark_eV": -4.8, "upper_mark_eV": -1.9}, "Pa 5f": {"electrons_per_atom": 1.6, "centre_eV": -1.9, "lower_mark_eV": -3.5, "upper_mark_eV": -0.4}, "Pu 6d": {"electrons_per_atom": 1.6, "centre_eV": -4.09, "lower_mark_eV": -5.0, "upper_mark_eV": -2.5}, "Pu 5f": {"electrons_per_atom": 4.7, "centre_eV": -2.39, "lower_mark_eV": -4.0, "upper_mark_eV": -1.0}, "O 2p": {"electrons_per_atom": 4.7, "centre_eV": -2.7, "lower_mark_eV": -4.5, "upper_mark_eV": -1.1}}, "shares_within_0.3_eV_of_the_valence_band_top_percent": {"O 2p": 69, "Pa 5f": 20, "Pu 5f": 1, "the rest": 9}, "shares_within_0.3_eV_of_the_conduction_band_bottom_percent": {"Pu 5f": 74, "O 2p": 20, "Pa 5f": 3, "Pa 6d": 1, "the rest": 3}, "shares_of_the_highest_filled_state_percent": {"O 2p": 70, "Pa 5f": 20, "Pu 5f": 1, "the rest": 9}, "shares_of_the_lowest_empty_state_percent": {"Pu 5f": 79, "O 2p": 14, "Pa 5f": 5, "the rest": 2}}, "ground_state": {"method": "r²SCAN", "program": "our DFT code", "energy_above_hull_meV_per_atom": 51, "magnetic_order": "antiferromagnetic"}, "notes_on_the_results": {"notes": ["The remaining notes are on the crystal's structure and ground state.", "The ground state's moments on plutonium are the spins alone, without the orbital moments that spin–orbit coupling brings. The real moments on plutonium, and their order, may be quite different, or they may vanish."]}, "run_times": {"this_property": ["Our DFT code, r²SCAN single point with density of states (24 atoms, 72 k-points, 576-point k-mesh for the density of states, spin-polarised): 75 s on 16 vCPUs (Intel Xeon)."]}}